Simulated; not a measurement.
{"formula": "BaSrSiSe4", "space_group": "P2_1/m", "property": "electric field gradients and quadrupole couplings", "method": {"name": "r²SCAN+rVV10", "program": "dft", "known_error": "In our tests on 74 crystals, 83 quadrupole couplings of various elements lay typically 10% from the measured ones, and within 25% four times in five, though small ones can be far off."}, "notes": ["The gradients are for atoms at rest. Vzz is the tensor's principal value of largest size. A coupling is the size of eQVzz/h, for the isotope's tabulated quadrupole moment Q (Stone, IAEA, INDC(NDS)-0833, 2021). A site's number counts its element's sites in the structure's order.", "The remaining notes are on the crystal's structure and ground state.", "The gap in r²SCAN+rVV10 is typically 20 to 30% too narrow, by our tests."], "caution": "Some of these results are doubtful; see the notes after them.", "values": {"sites": {"Ba": {"Vzz_1e21_V_per_m2": -7.11, "asymmetry": 0.21, "Vzz_axis": "at 22° to its shortest bond (to Se)", "isotope": "137Ba", "quadrupole_coupling_size_MHz": 40.6, "highest_NQR_line_MHz": 20.4}, "Sr": {"Vzz_1e21_V_per_m2": 2.41, "asymmetry": 0.72, "isotope": "87Sr", "quadrupole_coupling_size_MHz": 17.8, "highest_NQR_line_MHz": 2.83}, "Si": {"Vzz_1e21_V_per_m2": -0.62, "asymmetry": 0.92}, "Se1": {"Vzz_1e21_V_per_m2": 26.1, "asymmetry": 0.35}, "Se2": {"Vzz_1e21_V_per_m2": 27.2, "asymmetry": 0.14}, "Se3": {"Vzz_1e21_V_per_m2": 23.9, "asymmetry": 0.1}}}, "structure": {"cell": {"a": 6.883, "b": 6.969, "c": 8.866, "beta": 108.6}, "sites": [["Ba", "2e", 0.2097, 0.25, 0.0447], ["Sr", "2e", 0.2775, 0.25, 0.5715], ["Si", "2e", 0.789, 0.25, 0.2159], ["Se", "2e", 0.5838, 0.25, 0.3724], ["Se", "2e", 0.6375, 0.25, 0.9456], ["Se", "4f", -0.0025, 0.0045, 0.7187]], "relaxed_in": "r²SCAN+rVV10", "starting_structure": "a calculated one, made by putting other elements into a structure from the Materials Project or the Crystallography Open Database and relaxing it with the learned potential PET-OMat"}, "ground_state": {"method": "r²SCAN+rVV10", "program": "dft", "energy_above_hull_meV_per_atom": 29, "magnetic_order": "none"}, "notes_on_the_results": {"notes": ["Where the asymmetry is near 1, Vzz's sign and axis say little.", "The remaining notes are on the crystal's structure and ground state.", "The crystal lies 29 meV per atom above another structure of this formula, one from Alexandria in space group P2_1/m too but with its atoms arranged differently."]}, "run_times": {"this_property": ["r²SCAN+rVV10 single point with electric field gradients (14 atoms, 96 k-points): 16 s on 16 vCPUs (AMD EPYC)."]}}